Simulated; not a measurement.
{"step": "CH3CHCH* → CH3CCH* + H*", "face": "Al₃Ti(110)", "about": "Part of a network of reactions for the thermal atomic layer deposition of Al3Ti on itself. The slab was cut from the crystal at rev-vdW-DF2's lattice (a = 3.833, c = 8.610 Å), and is 8.1 Å thick, with its lowest 57% of atoms held and Al outermost. In rev-vdW-DF2 it had the lowest surface energy of 23 endings of 9 low-index faces that aren't polar, each in its smallest cell, at chemical potentials midway between those of the film's equilibria with its two neighbouring solids. In rev-vdW-DF2's tests of this slab with Cl, CO and an adatom, a finer k-mesh than the energies' moved an energy of adsorption by up to 0.03 eV (1.9%), a wider cell (where the site was the same) by 0.007 eV (0.5%), and more held layers by 0.07 eV (4.5%), where the percentages are of those energies' mean size.", "method": "Plane-wave PAW DFT in our DFT code. rev-vdW-DF2 made the structures and vibrations, from starts that learned potentials proposed, and r²SCAN+rVV10, optB88-vdW and RPBE are single points on those structures. optB88-vdW is close kin to rev-vdW-DF2, so their agreement shows little, and RPBE has no dispersion, so it binds large fragments too weakly. A star marks what is adsorbed. Each fragment is alone in its cell on a clean face, where a film that grows is crowded and rough. Energies are electronic, with no zero-point energy unless they say so. The slab is Al66Ti18, with its lowest 48 atoms held, in a cell of 1.40 nm² by 25 Å, with a dipole correction. Its k-mesh is 2×2 shifted for structures and 3×3 shifted for energies, which are extrapolated from a Gaussian smearing of 0.2 eV. Each energy had a search for lower electronic states. rev-vdW-DF2's also tested for a magnet, and the other methods have spin only where it found one. Wavenumbers are with the slab held still, so by the reduced mass the stretch of a bond to one of its atoms is too low, by up to about half where that atom is much the lighter. Reactants and products are each at their lowest found, and apart, from runs that aren't among those timed here. Atoms count as bonded within 1.22 times the sum of their covalent radii plus 0.1 Å, and hollows of different stacking aren't told apart.", "search": "The learned potential PET-MAD began 18 scans and 40 guesses with the bonds half made, and refined the lowest, which it also tried at 24 other places. Another learned potential climbed from 32 copies of the lowest tops. DFT tried 4 of the lowest paths, and a lower one may exist. Moves between sites and conformers are taken to be faster than the step. One calculator jumped between all these structures, which is the likely cause of any warning on its trajectory's energy.", "known_errors": ["Against 15 barriers of small molecules on Ru, Rh, Ir and NiAl, derived from measurements (three are those of functionals that match molecular beams, one of them RPBE), the mean absolute error was 0.41 eV (46% of the mean size) in rev-vdW-DF2, 0.50 (55%) in r²SCAN+rVV10, 0.35 (39%) in optB88-vdW and 0.16 (18%) in RPBE. On average rev-vdW-DF2 put the 7 from the gas 0.56 eV (77%) too low, the 5 splittings on the surface 0.29 eV (31%) too low and the 3 recombinations 0.28 eV (22%) too high. In rev-vdW-DF2, 29 differences between them of over 0.2 eV (0.87 on average) were 58% off, and 86% had the right sign. So rev-vdW-DF2 missed our pass mark (0.2 eV and 25%, with differences under 50% off and 85% right in sign). RPBE met it. Trends between faces are barely tested. No measured case had a halogen, a precursor or a large ligand, or was on Mo or a silicide.", "A random 162 steps were searched again on PET-MAD alone, about three times as hard and from another seed. In rev-vdW-DF2 its top was over 0.1 eV lower (about 14% of a typical barrier) in 24, and that much higher in 11. Only 10 of the lower ones were converged saddles that lead to the products, and those were at most 0.5 eV lower.", "As a test of the program alone, VASP made r²SCAN+rVV10 single points on the same structures for 1099 steps of smaller fragments without spin. Its barriers differed from our DFT code's by a mean 0.004 eV (0.6% of their mean size), and by at most 0.03."], "outcome": "The top is a saddle that was converged on DFT's forces, with a negative curvature along its mode. DFT relaxations from its two sides gave the structures before and after it. Those could stop at 0.05 eV/Å, so either may be a shelf and no true minimum.", "top_above_the_reactants_eV": {"rev-vdW-DF2": 0.59, "r²SCAN+rVV10": 0.7, "optB88-vdW": 0.66, "RPBE": 0.9, "range": "0.31 eV, 44% of their mean size (0.11 eV without RPBE)"}, "reaction_energy_eV": {"rev-vdW-DF2": -0.03, "r²SCAN+rVV10": 0.02, "optB88-vdW": 0.01, "RPBE": 0.3, "range": "0.33 eV, of values near zero (0.05 eV without RPBE)", "signs": "too near zero to tell"}, "rates": {"about": "By transition-state theory, at kT/h over the highest in free energy of the top and the two sides, with no tunnelling, diffusion or count of equivalent paths. Where two fragments meet, a constant is per site, and is to be multiplied by both coverages. The adsorbate's atoms vibrate harmonically on a rigid slab, with imaginary modes and those under 50 cm⁻¹ raised to that, which understates the entropy of what is loosely bound.", "°C": [200, 300, 400], "forward": {"rev-vdW-DF2_zero_point_change_to_the_top_eV": -0.14, "rev-vdW-DF2_prefactor_over_the_top_at_300_°C_per_s": "1.8e+12", "log10_rate_constant_per_s": {"rev-vdW-DF2": [7.4, 8.3, 8.9], "r²SCAN+rVV10": [6.2, 7.3, 8.1], "optB88-vdW": [6.6, 7.6, 8.4], "RPBE": [4.0, 5.5, 6.5], "range": [3.4, 2.8, 2.4], "range_without_RPBE": [1.2, 1.0, 0.8]}}, "backward": {"rev-vdW-DF2_zero_point_change_to_the_top_eV": -0.01, "rev-vdW-DF2_prefactor_over_the_top_at_300_°C_per_s": "7.0e+12", "log10_rate_constant_per_s": {"rev-vdW-DF2": [6.4, 7.6, 8.4], "r²SCAN+rVV10": [5.7, 7.0, 7.9], "optB88-vdW": [6.0, 7.2, 8.1], "RPBE": [6.5, 7.6, 8.4], "range": [0.8, 0.6, 0.5], "range_without_RPBE": [0.7, 0.6, 0.5]}}}, "in_rev-vdW-DF2": {"apart": {"CH3CHCH*": "C to 2 Al and 1 Ti; H to 1 Ti; C to 1 Al", "CH3CCH*": "C to 2 Al and 1 Ti (×2)", "H*": "H to 2 Al and 1 Ti"}, "along_the_path": {"before": {"eV_against_the_top_on_the_structures_mesh": -0.02, "parting_C3–H4_Å": 1.25, "bonded": "C to 2 Al and 1 Ti; C to 1 Al and 1 Ti; H to 1 Ti"}, "top": {"eV_against_the_top_on_the_structures_mesh": 0.0, "parting_C3–H4_Å": 1.43, "bonded": "C to 2 Al and 1 Ti (×2); H to 1 Ti"}, "after": {"eV_against_the_top_on_the_structures_mesh": -0.55, "parting_C3–H4_Å": 2.54, "bonded": "C to 2 Al and 1 Ti (×2); H to 2 Al and 1 Ti"}}, "at_the_top": {"bonds_to_the_slab_Å": {"C1–Al(s)": [2.0, 2.19], "C1–Ti(s)": [2.32], "C3–Al(s)": [2.09, 2.45], "C3–Ti(s)": [2.25], "H4–Ti(s)": [1.83]}, "own_bonds_Å": {"C1–H2": 1.1, "C1–C3": 1.48, "C3–C5": 1.53, "C5–H6": 1.1, "C5–H7": 1.11, "C5–H8": 1.1}, "bader_charge_e": -2.42, "bader_charges_e": {"C1": -1.28, "H2": 0.01, "C3": -0.85, "H4": -0.34, "C5": 0.03, "H6": 0.0, "H7": -0.0, "H8": 0.01}, "work_function_eV": {"clean": 4.3, "with_it": 4.01}, "d_band_centre_of_the_bonded_atoms_when_clean_eV": 1.23, "largest_move_of_a_slab_atom_Å": 0.44, "wavenumbers_cm-1": "625i 119 159 239 267 349 406 443 549 735 808 892 995 1011 1106 1122 1346 1419 1427 1536 2875 2922 2961 2997", "structure_Å": "C1 0.00 0.00 0.57; H2 0.55 -0.53 1.37; C3 -1.42 0.27 0.88; H4 -2.20 -0.84 0.44; C5 -1.82 0.05 2.34; H6 -2.91 0.10 2.48; H7 -1.47 -0.95 2.67; H8 -1.35 0.81 2.99; Ti(s) -1.39 -0.60 -1.19; Al(s) 1.34 -0.48 -1.10; Al(s) 0.22 1.95 0.18; Al(s) -2.65 1.70 -0.01"}}, "run_times": ["a search for a fragment's poses with the learned potential PET-MAD (92 atoms): 507 s on 16 vCPUs (AMD EPYC).", "a search for a step's saddles with the learned potential PET-MAD (92 atoms): 1,294 s on 16 vCPUs (Intel Xeon).", "rev-vdW-DF2 search for a saddle and its ends in our DFT code, with the learned potential PET-MAD choosing the steps, 2 runs (92 atoms): 269 to 1,577 s each on 16 vCPUs (AMD EPYC).", "rev-vdW-DF2 relaxation of a slab in our DFT code (84 atoms): 22 s on 16 vCPUs (AMD EPYC).", "rev-vdW-DF2 single point on a slab in our DFT code, with a search for lower electronic states, 3 runs (84 to 92 atoms): 16 to 228 s each on 16 vCPUs (AMD EPYC).", "r²SCAN+rVV10 single point on a slab in our DFT code, with a search for lower electronic states, 2 runs (84 to 92 atoms): 87 to 119 s each on 16 vCPUs (AMD EPYC).", "optB88-vdW single point on a slab in our DFT code, with a search for lower electronic states, 2 runs (84 to 92 atoms): 23 to 94 s each on 16 vCPUs (AMD EPYC, Intel Xeon).", "RPBE single point on a slab in our DFT code, with a search for lower electronic states, 2 runs (84 to 92 atoms): 21 to 27 s each on 16 vCPUs (AMD EPYC).", "searches for saddles and their ends with a learned potential, and not DFT (92 atoms): 15 s on one shared H100.", "rev-vdW-DF2 force constants of an adsorbate by finite differences in our DFT code, 2 runs (92 atoms): 273 to 335 s each on 16 vCPUs (AMD EPYC)."]}